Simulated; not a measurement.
{"property": "migration barrier of a dopant or an impurity", "host": "InP", "host_structure": "zinc-blende", "guest": "K", "defect": "interstitial K", "charge": 1, "unpaired_electrons": 0, "choice_of_charge": "Only this charge was tried. It needn't be the stable one at a given Fermi level.", "definition": "The highest point of the lowest path that was found on which the guest can travel without end in at least one direction, counted from the defect's lowest form (a form is a relaxed local minimum), at a fixed charge and spin. As for diffusion in equilibrium, the path needn't pass through that form, though a guest that starts there has to get out of it first. The guest may take a host atom's site while that atom stays beside it (within 3.3 Å for the lowest form, unless the path has a lower one, and about 4.7 Å on the way, or 0.3 Å more in the larger cell). It leaves out the energy to form the defect, and any trapping at others.", "method": "Plane-wave PAW DFT in our DFT code, on the host's r²SCAN lattice, with the supercell fixed and all atoms free. Forms were relaxed from many starts and joined by climbing-image elastic bands, in r²SCAN at 420 eV, in 64 sites with 2×2×2 k-points. The search then went on from its low forms and hops in 216 sites with one mean-value k-point. In all it took 44 relaxations and 15 bands in r²SCAN. r²SCAN's barrier is from single points on the deciding structures, at 520 eV with 2×2×2 k-points. HSE06's adds to each of those the change from r²SCAN to HSE06 in the 64-site cell, where both relaxed the forms and the bands. HSE06 had no search of its own. The barrier has no spin polarisation. Single points at 420 eV, with the searches' k-points, then tested the lowest form and the highest saddle against r²SCAN's triplet and, if that lay under 2.5 eV above, against a start with opposite spins. Warnings about magnetism can come from those. A charged cell has a uniform background, and no correction, which would nearly cancel in a barrier. There is no zero-point, thermal, spin–orbit or added dispersion term.", "known_errors": "Against measured barriers of interstitials, r²SCAN missed 13 in covalent semiconductors, mostly silicon, by 0.11 eV on average (at worst 0.75 too low); 5 of H, Li and He in TiO₂, SnO₂ and In₂O₃ by 0.42 eV on average (at worst 1.15 too low); and 10 loosely measured ones, most in nitrides, by 0.43 eV on average (at worst 1.15 too low). HSE06 did about as well. None was of a halogen or in HfO₂, ZrO₂ or Al₂O₃, and a measured barrier can include trapping or be along a harder direction. The search can miss a lower form or path. A second one, with other random starts and twice the effort, moved 3 of 97 barriers by over 0.1 eV. VASP, on the same structures, came within 0.02 eV of 18 r²SCAN barriers of closed-shell defects in hosts with a gap, on average, and 0.11 at worst.", "migration_barrier_eV": {"r2SCAN": 1.29, "HSE06": 1.28}, "r2SCAN_barrier_is_for_travel": "in all three dimensions", "directions": {"about": "These are r²SCAN's as relaxed, and those by extent count from form A. Directions and planes are in the conventional cell, and stand for their equivalents, which together may span more dimensions than one path does. All but the lowest had a lighter search, and so are upper bounds.", "r2SCAN_barriers_by_extent_of_travel_eV": {"in all three dimensions": 1.29}}, "path": {"about": "Structures and energies here are r²SCAN's as relaxed, before the final single points, and energies count from form A. A letter stands for all of a form's copies by symmetry, and a hop may be taken either way. Up to five of the lowest forms are listed, with those on the path. Other atoms than those named may lie well off their sites.", "forms": {"A": {"r2SCAN_energy_eV": 0.0, "is": "K between the sites. Nearest to the guest are 4 In at 2.87 Å and 6 P at 2.98 Å."}, "B": {"r2SCAN_energy_eV": 0.21, "is": "K between the sites. Nearest to the guest are 4 P at 2.72 Å and 6 In at 3.11 Å."}}, "hops": [{"hop": 1, "between": ["A", "B"], "largest_moves": "K by 2.6 Å", "r2SCAN_energies_along_it_eV": [0.0, 0.19, 0.88, 1.29, 0.93, 0.36, 0.21], "is_the_highest": true}], "a_sequence_of_hops_that_repeats": [1, 1], "at_the_highest_saddle": "Nearest to the guest are 3 P at 2.69 Å and 3 In at 2.85 Å."}, "r2SCAN_as_relaxed_by_sites_in_the_supercell_eV": {"64": 1.33, "216": 1.29, "64, for the larger cell's form and saddle": 1.33}, "structures": {"about": "The cells are the host's r²SCAN ones. The atoms are those within 4.5 Å of the guest, in Å from it, as r²SCAN relaxed them. The saddle needn't lie beside the lowest form.", "space_group": "F-43m (216)", "conventional_cell_ang": [[5.907, 0.0, 0.0], [0.0, 5.907, 0.0], [0.0, 0.0, 5.907]], "supercell_ang": [[0.0, -17.722, 0.0], [-17.722, 0.0, 0.0], [0.0, 0.0, -17.722]], "lowest_form": ["K 0.00 0.00 0.00", "In -1.65 -1.66 -1.65", "In -1.66 1.65 1.66", "In 1.66 1.65 -1.66", "In 1.66 -1.66 1.66", "P 0.00 2.98 0.00", "P 0.00 -2.98 0.00", "P 0.00 0.00 2.98", "P 2.98 0.00 0.00", "P -2.98 0.00 0.00", "P 0.00 0.00 -2.98"], "highest_saddle": ["K 0.00 0.00 0.00", "P 0.90 -2.37 -0.90", "P 0.90 0.90 2.37", "P -2.37 0.90 -0.90", "In -0.87 2.57 0.87", "In -0.87 -0.87 -2.57", "In 2.57 -0.87 0.87", "P -2.10 -2.10 2.10", "In -0.65 -3.69 0.65", "In -0.65 -0.65 3.69", "In -3.69 -0.65 0.65", "In 2.21 2.21 -2.21", "P 3.73 0.74 -0.74", "P 0.74 0.74 -3.73", "P 0.74 3.73 -0.74"]}, "warnings_in_any_run_including_those_set_aside": {"cutoff_below_recommended": "The cutoff of 420 eV is below the recommended 500 eV.", "neb_end_point": "The last end point is at least 0.205 eV higher than another geometry on the same side of the energy maximum, so the barrier from this end point is underestimated.", "lost_moment": "An atom or the cell lost its initial magnetic moment."}, "run_times": ["a first look at one charge, with several r²SCAN relaxations side by side, in our DFT code (65 atoms): 378 s on 16 vCPUs (AMD EPYC).", "a stretch of the search, which is many r²SCAN relaxations and elastic bands, in our DFT code (65 atoms): 4,402 s on 16 vCPUs (AMD EPYC).", "r²SCAN single point, in our DFT code, 2 runs (65 atoms): 52 to 63 s each on 16 vCPUs (AMD EPYC).", "a stretch of the search, which is many r²SCAN relaxations and elastic bands, in our DFT code (217 atoms): 1,753 s on 32 vCPUs (AMD EPYC).", "r²SCAN single point, at the higher cutoff and on the finer mesh, in our DFT code, 2 runs (217 atoms): 388 to 393 s each on 16 vCPUs (AMD EPYC).", "relaxations in r²SCAN and then in HSE06, in our DFT code (65 atoms): 213 s on 16 vCPUs (AMD EPYC).", "elastic bands in r²SCAN and then in HSE06, with their ends' relaxations, in our DFT code (65 atoms): 860 s on 16 vCPUs (AMD EPYC).", "HSE06 single point, in our DFT code (65 atoms): 217 s on 16 vCPUs (AMD EPYC).", "r²SCAN single points that test a closed shell against spin-polarised states, in our DFT code (217 atoms): 551 s on 32 vCPUs (AMD EPYC).", "r²SCAN and HSE06 single points that test a closed shell against spin-polarised states, in our DFT code, 2 runs (65 atoms): 1,054 to 1,339 s each on 16 vCPUs (AMD EPYC)."]}